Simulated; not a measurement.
{"material": "A free film of monoclinic (P2₁/c) Hf0.5Zr0.5O2 with (111) faces, 6 layers of cations thick, at its crystal's own lattice, bare, doped with 1 × (2 N for O and 1 O vacancy) in the cell", "series": ["A free film of Hf0.5Zr0.5O2, 6 layers of cations thick, with 4 in each, at its crystal's own lattice, doped with 1 × (2 N for O and 1 O vacancy) in the cell. What changes is the phase and its face.", "A free film of a compound in the phase monoclinic (P2₁/c) with (111) faces, 6 layers of cations thick, at its crystal's own lattice, bare, doped with 1 × (2 N for O and 1 O vacancy) in the cell. What changes is the compound.", "A free film of monoclinic (P2₁/c) Hf0.5Zr0.5O2 with (111) faces, 6 layers of cations thick, at its crystal's own lattice, bare, doped with 1 × (a dopant's neutral group) in the cell. What changes is the dopant."], "method": "Plane-wave PAW DFT in VASP 6.6.1, with static nuclei and a 600 eV cutoff, on a neutral periodic film of Zr12Hf12O45N2 with 14 Å of vacuum and a dipole correction. It was cut from the crystal's r²SCAN+rVV10 structure (indexed on a cell of 5.107, 5.209 and 5.268 Å at 90.0°, 99.2° and 90.0°), with a face of 7.295 × 7.409 Å at 115.0°. Hf and Zr fill alternate planes, which cross the film. Energies are on a 1×2 k-mesh that is shifted off Γ. Levels are on a 2×2 one with Γ, which can miss a band's edge, and so are HSE06's energies, as differences from r²SCAN+rVV10's. One-shot HSE06 is HSE06's energy and levels on r²SCAN+rVV10's orbitals, without self-consistency. There is no vibrational energy, substrate or electrode. The cell has 24 cation sites, 4 in each layer, so the dopants aren't dilute. At each depth the learned potential PET-MAD, with an electrostatic term of ours, searched their sites and surroundings, from the undoped film's r²SCAN+rVV10 structure. The dopants stay in the named layers of cations, or for an anion beside them, and anything that only balances their charge may lie about a layer further. The middle is only 2 layers under a face's, so it isn't the bulk. It is both central layers, which dopants may share, so the sign of the vacuum's step there can depend on which the search took. r²SCAN+rVV10 relaxed the lowest few, with every atom free and steps from PET-MAD, and the other functionals' values are single points on the lowest that keeps the phase, or failing that the lowest. For the solution energy the undoped film takes up 2 NH3 and gives off 3 H2O, with molecules as free ones at 0 K. By our own mark, a doped film keeps its phase if the bonds of the half of its cations that lie furthest from the dopants are, as vectors, within 0.16 Å of the undoped film's on average.", "known_errors": ["r²SCAN+rVV10's segregation energies, against 4 estimated from annealed surfaces (Y in ZrO2 and Al2O3, Ca in MgO and Mg in Al2O3): 143% off on average (our mark is 50%), and 3 are too large in size; 4 of 4 have the right sign. This missed our marks. Their trends across dopants, and the solution energies, are unchecked.", "The crystals' ionisation energies in HSE06, one-shot or self-consistent, against 9 from photoemission on oxides and GaN: 7% off on average (our mark is 10%), and 3 are too large in size; the changes between them are 71% off (mark 50%), and 24 of 27 go the right way. This missed our marks.", "A search with twice the effort, from another seed, found a lower form, by over 0.05 eV a cell, in 3 of 35 of the dopants' depths that keep their phase. The largest gain was 1.05 eV a cell, or 70% of their mean solution energy.", "In PBEsol, Quantum ESPRESSO's energies for each area differ from VASP's by 1.1% on average, in 82 of our bare films.", "On average over the 306 of our bare Hf0.5Zr0.5O2 films that had both, one-shot HSE06 differs from self-consistent HSE06 by 0.2% in the energy for each area, +0.05 eV (+0.6%) in the ionisation energy and +0.13 eV (+2.4%) in the gap.", "A dopant's own empty level may be further off. One-shot gaps are wider than self-consistent ones by 10% in TiO2, 32% in CeO2, and within 5% of them in our other compounds that had both.", "A doped film often has several nearly tied forms, and which is lowest can change the vacuum's step by 1 eV, or as much as its whole size."], "doubts": ["Some of these results are doubtful; see the notes after them."], "thickness_at_the_crystal's_density_nm": 1.69, "segregation_energy_eV_per_N": {"about": "The film's energy with the dopants there, over that with them in its middle.", "in the top layer": {"r²SCAN+rVV10": -0.599, "r²SCAN": -0.553, "PBEsol": -0.533, "LDA": -0.605, "one-shot HSE06": -0.521, "methods_agree_on_the_sign": "yes"}, "in the second layer": {"r²SCAN+rVV10": -0.395, "r²SCAN": -0.381, "PBEsol": -0.365, "LDA": -0.36, "one-shot HSE06": -0.373, "methods_agree_on_the_sign": "yes"}}, "about_the_edges": "Against the vacuum beside each face. The film's own edges are its last filled and first empty levels, wherever in the film they lie.", "the_undoped_film's_own_edges_eV": {"r²SCAN+rVV10": {"top": {"ionisation_energy": 7.12, "electron_affinity": 2.91}, "bottom": {"ionisation_energy": 7.14, "electron_affinity": 2.93}, "gap": 4.21}, "one-shot HSE06": {"top": {"ionisation_energy": 7.87, "electron_affinity": 2.46}, "bottom": {"ionisation_energy": 7.89, "electron_affinity": 2.48}, "gap": 5.41}}, "about_the_sites": "Coordinations are Hoppe's effective ones, with their weighted bond lengths, and charges are Bader's. A vacancy's place is the undoped film's O site that is left over when the others are paired with the doped film's anions. Those often move so that two or more sites share the vacancy, and another of them, a few Å away, could then as well have been given.", "with_the_dopants": {"in the top layer": {"search": "PET-MAD relaxed 808 starts, of which 0 left the phase, and r²SCAN+rVV10 relaxed 1.", "r²SCAN+rVV10_change_in_the_bonds_far_from_them_A": 0.01, "that_change_in_each_layer_from_the_top_A": [0.4, 0.1, 0.03, 0.01, 0.0, 0.0], "solution_energy_eV_per_N": {"r²SCAN+rVV10": 2.725, "r²SCAN": 2.69, "PBEsol": 2.416, "LDA": 2.601, "one-shot HSE06": 2.47, "methods_agree_on_the_sign": "yes"}, "change_from_the_undoped_film_in_the_top's_vacuum_over_the_bottom's_eV": {"r²SCAN+rVV10": -0.77, "r²SCAN": -0.78, "PBEsol": -0.72, "LDA": -0.71}, "the_film's_own_edges_eV": {"r²SCAN+rVV10": {"top": {"ionisation_energy": 6.07, "electron_affinity": 2.34}, "bottom": {"ionisation_energy": 6.86, "electron_affinity": 3.13}, "gap": 3.73}, "one-shot HSE06": {"top": {"ionisation_energy": 6.66, "electron_affinity": 2.01}, "bottom": {"ionisation_energy": 7.45, "electron_affinity": 2.8}, "gap": 4.65}}, "r²SCAN+rVV10_sites": [{"what": "N", "depth_under_the_top_layer_A": 0.51, "as": "1 N on 4 cations at 2.10 Å, -1.68 e"}, {"what": "N", "depth_under_the_top_layer_A": 0.73, "distances_to_those_before_A": [3.71], "as": "1 N on 4 cations at 2.17 Å, -1.71 e"}, {"what": "O vacancy", "depth_under_the_top_layer_A": -1.16, "distances_to_those_before_A": [4.18, 2.29]}]}, "in the second layer": {"search": "PET-MAD relaxed 877 starts, of which 0 left the phase, and r²SCAN+rVV10 relaxed 5. The others ended +0.14, +0.17, +0.17 and +0.19 eV from this one.", "r²SCAN+rVV10_change_in_the_bonds_far_from_them_A": 0.01, "that_change_in_each_layer_from_the_top_A": [0.68, 0.25, 0.06, 0.02, 0.01, 0.0], "solution_energy_eV_per_N": {"r²SCAN+rVV10": 2.93, "r²SCAN": 2.862, "PBEsol": 2.584, "LDA": 2.845, "one-shot HSE06": 2.617, "methods_agree_on_the_sign": "yes"}, "change_from_the_undoped_film_in_the_top's_vacuum_over_the_bottom's_eV": {"r²SCAN+rVV10": -0.72, "r²SCAN": -0.72, "PBEsol": -0.65, "LDA": -0.64}, "the_film's_own_edges_eV": {"r²SCAN+rVV10": {"top": {"ionisation_energy": 6.33, "electron_affinity": 2.37}, "bottom": {"ionisation_energy": 7.07, "electron_affinity": 3.11}, "gap": 3.96}, "one-shot HSE06": {"top": {"ionisation_energy": 6.92, "electron_affinity": 1.97}, "bottom": {"ionisation_energy": 7.65, "electron_affinity": 2.71}, "gap": 4.95}}, "r²SCAN+rVV10_sites": [{"what": "N", "depth_under_the_top_layer_A": 3.74, "as": "1 N on 4 cations at 2.14 Å, -1.67 e"}, {"what": "N", "depth_under_the_top_layer_A": 2.06, "distances_to_those_before_A": [2.75], "as": "1 N on 4 cations at 2.16 Å, -1.72 e"}, {"what": "O vacancy", "depth_under_the_top_layer_A": 0.57, "distances_to_those_before_A": [4.03, 2.38]}]}, "in the middle": {"search": "PET-MAD relaxed 927 starts, of which 7 left the phase, and r²SCAN+rVV10 relaxed 5. Of PET-MAD's starts, 1 came from the forms that like dopants or hosts take. The others ended +0.11, +0.11, +0.28 and +0.29 eV from this one.", "r²SCAN+rVV10_change_in_the_bonds_far_from_them_A": 0.04, "that_change_in_each_layer_from_the_top_A": [0.02, 0.05, 0.21, 0.33, 0.08, 0.04], "solution_energy_eV_per_N": {"r²SCAN+rVV10": 3.324, "r²SCAN": 3.243, "PBEsol": 2.949, "LDA": 3.206, "one-shot HSE06": 2.991, "methods_agree_on_the_sign": "yes"}, "change_from_the_undoped_film_in_the_top's_vacuum_over_the_bottom's_eV": {"r²SCAN+rVV10": 0.0, "r²SCAN": 0.0, "PBEsol": 0.0, "LDA": 0.01}, "the_film's_own_edges_eV": {"r²SCAN+rVV10": {"top": {"ionisation_energy": 6.98, "electron_affinity": 3.34}, "bottom": {"ionisation_energy": 7.01, "electron_affinity": 3.36}, "gap": 3.65}, "one-shot HSE06": {"top": {"ionisation_energy": 7.61, "electron_affinity": 2.91}, "bottom": {"ionisation_energy": 7.63, "electron_affinity": 2.93}, "gap": 4.69}}, "r²SCAN+rVV10_sites": [{"what": "O vacancy", "depth_under_the_top_layer_A": 7.81}, {"what": "N", "depth_under_the_top_layer_A": 9.44, "distances_to_those_before_A": [4.05], "as": "1 N on 4 cations at 2.12 Å, -1.67 e"}, {"what": "N", "depth_under_the_top_layer_A": 6.41, "distances_to_those_before_A": [2.23, 3.8], "as": "1 N on 4 cations at 2.19 Å, -1.75 e"}]}}, "r²SCAN+rVV10_structure_with_the_dopants_in_the_top_layer": {"cell_A": [[7.295, 0.0, 0.0], [-3.13, 6.715, 0.0], [0.0, 0.0, 30.2]], "fractional_positions": {"O": "0.6212 0.6971 0.7677; 0.1753 0.3629 0.7620; 0.5878 0.1887 0.7594; 0.2064 0.8630 0.7252; 0.4253 0.6180 0.6963; 0.3349 0.2448 0.6837; 0.9950 0.3493 0.6719; 0.5270 0.9946 0.6670; 0.9413 0.8413 0.6598; 0.1776 0.6787 0.6269; 0.5764 0.5075 0.6191; 0.1227 0.1615 0.6128; 0.7796 0.2668 0.6040; 0.6889 0.8959 0.5901; 0.3499 0.0082 0.5818; 0.9012 0.6611 0.5729; 0.2988 0.5004 0.5674; 0.5377 0.3319 0.5322; 0.9360 0.1663 0.5259; 0.4852 0.8204 0.5194; 0.1499 0.9285 0.5102; 0.0548 0.5564 0.4965; 0.7136 0.6641 0.4876; 0.2624 0.3179 0.4792; 0.6620 0.1580 0.4734; 0.9029 0.9909 0.4392; 0.3007 0.8267 0.4331; 0.8486 0.4780 0.4251; 0.5084 0.5853 0.4166; 0.4223 0.2194 0.4023; 0.0771 0.3237 0.3936; 0.6245 0.9695 0.3861; 0.0259 0.8155 0.3801; 0.2605 0.6516 0.3452; 0.6640 0.4978 0.3387; 0.2128 0.1370 0.3320; 0.8606 0.2373 0.3246; 0.8046 0.8787 0.3082; 0.4441 0.9826 0.3033; 0.9823 0.6084 0.2868; 0.3796 0.4757 0.2862; 0.6085 0.3049 0.2500; 0.0327 0.1741 0.2432; 0.5851 0.7960 0.2417; 0.2358 0.9007 0.2323", "Hf": "0.4636 0.4074 0.7393; 0.9035 0.3090 0.7365; 0.2584 0.9872 0.6484; 0.8208 0.0562 0.6454; 0.6227 0.6411 0.5552; 0.1851 0.7152 0.5528; 0.9839 0.3006 0.4613; 0.5487 0.3738 0.4589; 0.3481 0.9606 0.3693; 0.9102 0.0293 0.3655; 0.6979 0.6050 0.2752; 0.2933 0.7170 0.2730", "Zr": "0.5034 0.8858 0.7330; 0.9065 0.7973 0.7298; 0.2946 0.4613 0.6408; 0.8530 0.5269 0.6397; 0.6510 0.1141 0.5473; 0.2144 0.1864 0.5447; 0.0149 0.7715 0.4538; 0.5790 0.8435 0.4514; 0.3728 0.4312 0.3599; 0.9415 0.5026 0.3561; 0.7571 0.0919 0.2657; 0.2929 0.1512 0.2636", "N": "0.8164 0.0230 0.7178; 0.7796 0.5094 0.7104"}}, "notes_on_the_results": {"doubts": ["With the host's own atoms put back, the film with the dopants in the second layer relaxes in PET-MAD to 0.49 eV over the undoped film, so its values probably include a lasting rearrangement of the host."]}, "run_times": ["a crystal's r²SCAN+rVV10 relaxation in VASP, with steps from PET-MAD (12 atoms): 255 s on 16 vCPUs (AMD EPYC).", "a search of the faces with the learned potential PET-MAD, 2 runs (72 atoms): 347 to 479 s each on 16 vCPUs (AMD EPYC, Intel Xeon).", "a film's r²SCAN+rVV10 relaxation in VASP, with steps from PET-MAD, 12 runs (71 to 72 atoms): 580 to 1,233 s each on 16 vCPUs (AMD EPYC, Intel Xeon).", "a search of the dopants' sites with the learned potential PET-MAD, 12 runs (71 atoms): 197 to 463 s each on 32 vCPUs (AMD EPYC, Intel Xeon).", "a film's single points in VASP, in r²SCAN+rVV10, r²SCAN, PBEsol and the LDA, with Bader's charges by critic2, 4 runs (71 to 72 atoms): 1,838 to 2,128 s each on 16 vCPUs (AMD EPYC).", "a film's one-shot HSE06 single point in VASP, after one in r²SCAN+rVV10, 4 runs (71 to 72 atoms): 1,152 to 2,881 s each on 32 vCPUs (AMD EPYC, Intel Xeon).", "a crystal's single points in VASP, in r²SCAN+rVV10, r²SCAN, PBEsol and the LDA, with Bader's charges by critic2 (12 atoms): 268 s on 8 vCPUs (AMD EPYC).", "a crystal's one-shot HSE06 single point in VASP, after one in r²SCAN+rVV10 (12 atoms): 264 s on 8 vCPUs (AMD EPYC).", "a molecule's r²SCAN+rVV10 relaxation in VASP, and its single points in the other functionals, 2 runs (3 to 4 atoms): 344 to 457 s each on 16 vCPUs (AMD EPYC, Intel Xeon).", "a search of the dopants' sites with the learned potential PET-MAD (71 atoms): 25 s on 8 vCPUs (AMD EPYC)."]}